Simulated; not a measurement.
{"material": "amorphous Ta₆₈Al₂₅Zr₇ oxide", "family": "optical oxide films and glasses", "design": {"base": "Ta", "second": "Zr", "second_percent": 7, "third": "Al", "third_percent": 25, "fourth": null, "fourth_percent": 0}, "nominal_atomic_percent": {"Al": 7.78, "O": 68.9, "Ta": 21.15, "Zr": 2.18}, "method": "One cell of this glass, which learned potentials quenched from the melt and DFT then relaxed. One cell's values scatter about the glass's. Springs kept the hot anions from pairing. So fast a quench leaves more disorder than a real glass has, and the composition may really crystallise or unmix. VASP then calculated the cells in r²SCAN+rVV10 at one k-point, without spin. A cell counts as relaxed if no force is over 0.15 eV/Å. A learned potential proposes how the ions follow a strain or a field, and directions in which it slides are pinned. That can leave one cell's modulus a fifth too high. The moduli are Voigt's averages, an upper bound. Neighbours are counted within 1.32 times the cation's usual distance to its three nearest anions, and their means are over the cations. The mean bond length averages each kind of bond's median. The formation energy is from the elements' crystals and molecules, whose runs had their own cutoff and k-meshes, with no correction. The electrons' responses are plain r²SCAN's. The spectrum is of independent electrons on a finer mesh, with the empty bands raised by HSE06's shift. Tauc's line is fitted where α is 30,000 to 200,000 per cm, and no gap is given where it ends well below the cells' lowest transitions. The index is at 633 nm, from ε∞ in a finite field, with that spectrum's dispersion.", "check_against_measurements": {"summary": "Against measurements on dense films and bulk glasses of oxides and oxynitrides, this method's mean error, and its root-mean-square error in a change, were: density 1% low and 5% (45 cases); Young's modulus 18% low and 21% (29 cases); index 1% high and 3% (34 cases); dielectric constant κ 3% low and 37% (76 cases); Tauc gap 13% low and 23% (31 cases, and 1 with no value). Over amorphous materials of all sorts, they were 1% high and 2% for 50 bond lengths, and 1% high and 13% for 53 coordination numbers. No formation energy or thermal conductivity was compared.", "properties": {"density": {"bar": "met", "least_change_taken_as_resolved": "12%"}, "Young's modulus": {"bar": "missed, with an error in a change of 21% (23% among films), against a bar of 11% and 64% for predicting no change", "least_change_taken_as_resolved": "26%"}, "refractive index": {"bar": "missed, with an error in a change of 4.1% among films, against a bar of 3.5% and 19% for predicting no change", "least_change_taken_as_resolved": "7%"}, "dielectric constant κ": {"bar": "missed, with an error in a change of 37% (45% among films), against a bar of 15% and 90% for predicting no change", "least_change_taken_as_resolved": "57%"}, "Tauc gap": {"bar": "missed, with an error in a change of 23%, against a bar of 9% and 39% for predicting no change", "least_change_taken_as_resolved": "26%"}, "mean bond length": {"bar": "missed, with an error in a change of 2.7% among films, against a bar of 2% and 22% for predicting no change", "least_change_taken_as_resolved": "4%"}, "mean coordination number": {"bar": "missed, with an error in a change of 13% (15% among films), against a bar of 10% and 69% for predicting no change", "least_change_taken_as_resolved": "17%"}}}, "atoms_in_the_cell": {"Al": 8, "O": 71, "Ta": 22, "Zr": 2}, "density_g_per_cm3": 6.265, "youngs_modulus_gpa": 83.372, "mean_coordination": 5.312, "mean_bond_length_angstrom": 1.93, "formation_energy_ev_per_atom": -3.079, "static_dielectric_constant": 13.94, "refractive_index": 1.953, "tauc_gap_ev": 4.856, "bulk_modulus_gpa": 59.912, "shear_modulus_gpa": 32.873, "electronic_dielectric_constant": 3.678, "hse06_gap_between_levels_at_gamma_ev": 4.52, "failures": [], "structure_from_the_learned_potential": {"cubic_cell_side_angstrom": 11.536, "positions_angstrom": {"Al": [[8.247, 3.945, 0.988], [6.723, 1.824, 2.894], [3.909, 5.628, 6.843], [7.354, 9.025, 10.729], [7.759, 7.012, 5.74], [9.883, 1.089, 9.521], [1.546, 11.383, 1.0], [6.396, 3.351, 9.935]], "O": [[7.362, 8.043, 7.139], [10.668, 7.258, 1.438], [8.228, 8.185, 0.534], [6.648, 1.591, 10.194], [11.435, 4.348, 9.41], [3.721, 8.024, 9.69], [8.49, 6.872, 2.92], [0.879, 10.306, 2.196], [0.572, 5.708, 5.83], [9.493, 2.584, 8.793], [1.483, 4.228, 0.862], [5.632, 7.531, 1.616], [2.759, 4.847, 7.936], [7.812, 3.97, 10.848], [0.692, 1.358, 0.797], [5.007, 9.734, 0.328], [5.154, 3.151, 8.439], [10.966, 5.325, 3.613], [0.495, 8.235, 5.783], [8.856, 8.665, 9.761], [1.167, 0.367, 7.301], [0.15, 2.91, 3.117], [6.068, 0.555, 1.79], [2.504, 3.824, 10.132], [10.059, 8.721, 7.485], [10.4, 9.043, 3.705], [4.97, 3.541, 11.031], [3.713, 3.471, 2.034], [10.003, 3.779, 0.929], [5.666, 11.36, 5.521], [4.816, 9.921, 3.471], [9.314, 1.144, 11.194], [1.822, 10.611, 10.977], [4.999, 5.404, 3.453], [0.988, 7.667, 3.319], [7.463, 5.242, 5.901], [2.714, 2.363, 7.004], [3.181, 0.14, 1.64], [7.431, 10.629, 11.465], [2.507, 9.168, 4.651], [5.491, 2.603, 3.836], [2.426, 2.784, 4.466], [4.626, 4.279, 5.905], [3.975, 5.966, 0.339], [5.377, 6.086, 7.673], [9.669, 6.009, 10.626], [4.535, 9.275, 6.887], [1.596, 6.582, 10.631], [9.163, 11.215, 8.802], [0.256, 2.792, 5.772], [3.342, 6.969, 5.957], [6.992, 2.393, 6.488], [8.244, 10.822, 6.431], [1.726, 9.582, 8.747], [7.799, 1.019, 4.02], [2.788, 8.46, 0.519], [0.615, 11.448, 4.699], [6.103, 7.739, 10.361], [0.675, 6.828, 8.179], [3.145, 0.163, 5.425], [6.586, 7.363, 4.503], [7.233, 4.909, 2.001], [7.267, 4.311, 8.555], [0.038, 0.704, 9.688], [7.701, 2.325, 1.545], [9.672, 5.791, 7.744], [3.015, 1.14, 9.366], [2.308, 5.23, 4.096], [6.716, 9.694, 8.952], [9.519, 7.046, 5.326], [11.45, 8.641, 10.727]], "Ta": [[4.069, 10.125, 5.295], [0.715, 4.15, 4.514], [1.769, 7.065, 4.957], [7.243, 0.655, 5.73], [0.606, 9.673, 3.887], [7.56, 0.899, 0.078], [10.259, 7.098, 3.26], [6.401, 4.175, 6.896], [9.834, 7.678, 11.301], [10.726, 7.082, 6.899], [3.339, 2.868, 8.613], [0.132, 3.058, 1.288], [1.763, 8.586, 10.425], [4.073, 3.827, 3.889], [1.535, 1.295, 5.704], [8.502, 9.66, 8.087], [1.554, 11.442, 9.121], [3.455, 4.22, 0.328], [1.327, 5.427, 9.22], [4.742, 10.764, 1.816], [6.53, 6.46, 2.841], [4.523, 7.804, 11.528]], "Zr": [[9.298, 4.45, 9.29], [5.548, 8.113, 8.263]]}}, "structure_relaxed_by_dft": {"cubic_cell_side_angstrom": 11.349, "positions_angstrom": {"Al": [[8.057, 3.96, 0.985], [6.449, 1.618, 2.784], [3.863, 5.425, 6.784], [6.86, 8.961, 10.591], [7.639, 7.095, 5.267], [9.792, 1.083, 9.408], [1.512, 10.961, 0.954], [6.285, 3.214, 9.58]], "O": [[7.256, 8.008, 6.833], [10.134, 7.422, 1.619], [7.501, 7.835, 0.791], [6.491, 1.447, 9.954], [11.168, 4.155, 9.683], [3.496, 7.778, 9.305], [8.25, 6.963, 3.399], [0.708, 10.078, 2.199], [0.722, 5.734, 5.874], [9.274, 2.473, 8.557], [1.423, 4.139, 0.979], [5.029, 8.046, 1.74], [2.801, 4.572, 7.888], [7.591, 3.709, 10.673], [0.839, 1.219, 0.877], [5.108, 9.507, 11.166], [5.27, 2.915, 8.02], [10.781, 5.321, 3.638], [0.63, 8.24, 5.891], [8.471, 8.474, 9.819], [1.269, 0.29, 7.084], [0.121, 2.881, 3.144], [5.861, 0.433, 1.578], [2.248, 3.34, 9.97], [9.952, 8.518, 7.707], [10.173, 9.074, 3.96], [4.638, 3.497, 10.344], [3.742, 3.507, 1.794], [9.79, 3.664, 1.02], [5.536, 0.121, 5.854], [5.136, 10.0, 3.548], [9.24, 1.23, 11.076], [1.488, 10.223, 10.698], [5.014, 5.492, 3.138], [0.834, 7.604, 3.4], [7.391, 5.358, 5.624], [2.832, 2.222, 6.934], [3.196, 10.83, 1.524], [7.492, 10.44, 0.041], [2.58, 9.078, 4.517], [5.381, 2.607, 3.701], [2.432, 2.924, 4.326], [4.625, 4.284, 5.661], [4.363, 5.817, 0.421], [5.37, 5.88, 7.525], [9.159, 5.765, 10.774], [4.416, 9.258, 6.753], [2.1, 5.841, 10.574], [9.101, 10.951, 8.837], [0.367, 2.93, 5.807], [3.347, 6.929, 6.161], [7.257, 2.536, 6.158], [8.237, 10.675, 6.403], [1.448, 9.364, 8.442], [7.504, 0.723, 3.853], [2.577, 8.179, 0.277], [0.526, 0.112, 4.618], [5.914, 7.441, 9.955], [0.87, 6.778, 8.461], [3.126, 0.348, 4.941], [6.174, 7.505, 4.283], [7.233, 5.234, 1.803], [7.228, 4.321, 8.354], [0.172, 0.942, 9.445], [7.432, 2.353, 1.557], [9.805, 5.602, 7.793], [3.18, 0.83, 9.184], [2.366, 5.362, 4.03], [6.532, 9.565, 8.773], [9.508, 7.026, 5.466], [11.101, 7.975, 10.576]], "Ta": [[4.157, 10.174, 5.157], [0.778, 4.192, 4.452], [1.92, 7.14, 4.973], [7.236, 0.71, 5.665], [0.579, 9.675, 3.967], [7.445, 0.924, 0.078], [10.155, 7.134, 3.448], [6.436, 4.213, 6.641], [9.273, 7.477, 11.27], [10.711, 6.995, 6.96], [3.499, 2.632, 8.597], [0.107, 2.895, 1.3], [1.507, 8.242, 9.987], [4.098, 3.964, 3.669], [1.624, 1.412, 5.594], [8.333, 9.506, 8.003], [1.543, 11.219, 8.918], [3.268, 4.294, 0.164], [1.312, 5.025, 9.124], [4.858, 10.142, 1.652], [6.417, 6.794, 2.524], [4.317, 7.612, 11.089]], "Zr": [[9.137, 4.279, 9.234], [5.44, 7.937, 7.932]]}}, "run_times": ["melt and quench on the learned potential PET-MAD-S 1.6 (with VASP's single points, to correct its pressure), 6 runs (99 to 103 atoms): 3,471 to 6,183 s each on 4 vCPUs (AMD EPYC, Intel Xeon).", "r²SCAN+rVV10 relaxation in VASP, 6 runs (99 to 103 atoms): 347 to 1,355 s each on 16 vCPUs (AMD EPYC, Intel Xeon).", "r²SCAN response to a field in VASP, 4 runs (99 to 103 atoms): 1,469 to 2,525 s each on 16 vCPUs (AMD EPYC).", "r²SCAN+rVV10 force constants in VASP, 4 runs (99 to 103 atoms): 502 to 973 s each on 16 vCPUs (AMD EPYC, Intel Xeon).", "r²SCAN+rVV10 elastic constants in VASP, 6 runs (99 to 103 atoms): 723 to 1,496 s each on 16 vCPUs (AMD EPYC, Intel Xeon).", "HSE06 levels in VASP, 4 runs (99 to 103 atoms): 234 to 315 s each on 16 vCPUs (AMD EPYC, Intel Xeon).", "r²SCAN optical spectrum in VASP, 4 runs (99 to 103 atoms): 503 to 949 s each on 16 vCPUs (AMD EPYC, Intel Xeon)."]}